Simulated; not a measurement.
{"formula": "ErPO4", "space_group": "I4_1/amd", "property": "the electronic and static permittivities, Born charges and optical vibrations at Γ", "method": {"name": "the dielectric response, starting from the crystal as relaxed in r²SCAN+D4", "program": "our DFT code", "run_in": "r²SCAN+D4", "as_run": ["Our DFT code calculated the response to a field by perturbation theory in r²SCAN, and the vibrations at Γ from displacements in r²SCAN+D4, for the relaxed crystal."], "by_quantity": ["birefringence: r²SCAN, of the electrons alone, at long wavelengths; in size", "electronic permittivity: r²SCAN", "refractive index: r²SCAN, of the electrons alone, at long wavelengths"], "in_general": "Perturbation theory gives the electronic permittivity and, except in most magnets, the Born charges. Where it can't take the ground state's functional, another stands in. Harmonic vibrations give the ions' part. Against measurements, r²SCAN's electronic permittivity was typically 5% off (HSE06's 2%), at worst 31% high or 66% low, and the top frequency 3%. Across 120 crystals, r²SCAN's static permittivity was typically 4% off below 20, and 21% above. Our DFT code gives the electrons' response and force constants. A repeat uses VASP. Our own scripts take slopes where runs give only forces or Berry phases, impose symmetry and sum rules, find the modes, and apply Gonze and Lee's formulas.", "caveats": ["Our PAW files hold the 4f electrons of Er in the core, as those of a trivalent ion, so its 4f moments and levels are left out unless a method treats that shell by name."]}, "notes": ["Our DFT code calculated the response to a field by perturbation theory in r²SCAN, and the vibrations at Γ from displacements in r²SCAN+D4, for the relaxed crystal."], "structure": {"origin_choice": 2, "cell": {"a": 6.815, "c": 5.963}, "sites": [["Er", "4a", 0, 0.75, 0.125], ["P", "4b", 0, 0.25, 0.375], ["O", "16h", 0, 0.0737, 0.2137]], "relaxed_in": "r²SCAN+D4", "starting_structure": "a measured one from the Crystallography Open Database"}, "values": {"electronic_permittivity": "3.12 (in r²SCAN)", "static_permittivity": 8.3, "refractive_index": "1.767 (in r²SCAN)", "birefringence": "0.094 (in r²SCAN)", "lowest_optical_vibration_at_Γ_in_cm⁻¹": 115, "highest_vibration_at_Γ_without_the_longitudinal_shift_in_cm⁻¹": 1072, "highest_vibration_at_Γ_with_the_longitudinal_shift_in_cm⁻¹": 1197}, "notes_on_the_results": {"notes": ["Electronic permittivity ε∞, with the ions held: 3.01 in the plane of a and b and 3.35 along c, with a mean of 3.12. Well below the gap and above the vibrations, the mean gives a refractive index of 1.767, and the birefringence is 0.094, with the higher index for a field along c.", "Born charges in e, as means over directions: Er +3.91, P +3.73 (principal values +3.41, +3.41 and +4.37), O −1.91 (principal values −2.89, −1.79 and −1.05).", "Static permittivity, with the ions free and the cell held: 7.94 in the plane of a and b and 9.15 along c, with a mean of 8.34. Of the 5.22 that the ions add to the mean, 2.44 comes from the vibration at 206 cm⁻¹ (kinetic energy 49% O, 34% Er and 17% P), 1.55 from that at 270 cm⁻¹ (55% O, 35% Er and 10% P) and 0.52 from that at 998 cm⁻¹ (59% O and 41% P). The polar vibrations' mean frequency, weighted by what each adds and taken over inverse squares, is 253 cm⁻¹.", "Optical vibrations at Γ, without the longitudinal shift, run from 115 to 1072 cm⁻¹, and number 33. The lowest one's kinetic energy is 100% O, and the highest one's 61% O and 39% P. With the field that a long polar wave brings, the highest frequency in any direction is 1197 cm⁻¹, and that vibration's kinetic energy is 53% O and 47% P."]}, "run_times": {"this_calculation": ["Our DFT code, r²SCAN+D4 finite-difference Γ-point phonons with their ground state (12 atoms, 4×4×4 k-mesh): 46 s on 16 vCPUs (Intel Xeon).", "Our DFT code, r²SCAN DFPT permittivity and Born charges with their ground state (12 atoms, 4×4×4 k-mesh): 82 s on 4 vCPUs (Intel Xeon).", "Together these used 18 vCPU-minutes."]}}